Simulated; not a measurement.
{"property": "capture of carriers at a defect's level", "host": "4H-SiC", "formula": "SiC", "space_group": "P6_3mc", "defect": "a vacancy of C next to a vacancy of C", "symbol": "v_C–v_C", "level": "(0/-1)", "lies_on": "the quasi-cubic site of C and the quasi-cubic site of C", "series": ["Capture at the levels of v_C–v_C in 4H-SiC", "Capture at the (0/-1) level of v_C in 4H-SiC, alone and with a neighbouring defect"], "method": "Every value is calculated by DFT, and not measured, in our plane-wave PAW DFT code. Each is under its method's name: the screened hybrid HSE06; DD-r²SCAN, which is r²SCAN with a share of 1/ε∞ = 0.151 of unscreened exact exchange; the middle-range hybrid HISS; or plain r²SCAN, whose gap is too narrow. The cell has 160 sites, on r²SCAN's lattice, with a shifted 2×2×2 k-mesh and smooth cutoffs centred on 390 eV (HSE06, DD-r²SCAN, HISS and r²SCAN). Each charge's start came from a search of many sites, shapes and spins in r²SCAN and HSE06, on an earlier build. HSE06 relaxed those starts. To find two states that a downhill path joins, one charge's structure is then given the other charge and relaxed. Each method relaxed both states at those spins, and followed each along the line through the minima, with closed shells kept unpolarised. Lower electronic states were searched for at both minima's structures, and not at the other points. The points take a looser SCF tolerance than the default, which moved a test's energy by under 0.2 meV. Where the carrier leaves its orbital on the defect, the difference of the two curves is extended as a straight line. Levels have Kumagai and Oba's correction (Phys. Rev. B 89, 195205), and count from that method's own band edges. The ions beyond the cell are added, as a second vibration that a point charge displaces, to the relaxation energies, Huang–Rhys factors, light, barriers and cross-sections. Cross-sections follow Alkauskas, Yan and Van de Walle (Phys. Rev. B 90, 075202), on each method's anharmonic curves. All take HSE06's electron–phonon coupling with the bands within 26 meV of the edge, uncorrected for the cell's charge, and a point charge's Sommerfeld factor at HSE06's harmonic mean mass. That analysis is by our own code. There is no spin–orbit coupling, dispersion term, vibrational entropy or narrowing of the gap by vibrations.", "lab_check": {"result": "This kind missed most of the marks that were set before it was compared with measurements. Only its levels passed. The figures are HSE06's, mostly for Si, Ge and GaN, and no gate oxide or silicon nitride was checked.", "levels": "Passed in HSE06 and DD-r²SCAN, and missed in the other two. 55 of 57 were found, and missed by 0.13 eV on average (10% of the gap), and by up to 0.67. DD-r²SCAN's missed by 0.13, HISS's by 0.18 and r²SCAN's by 0.28. Differences within a host missed by 0.14 eV, which is 90% of their mean size, though those over 0.2 eV had the right sign in 93% of pairs. The only three in oxides (Ga₂O₃ and ZnO) were all about 0.4 eV too shallow (34 to 71% of their depth). HSE06's gaps of GaN and AlN are 8% too narrow, and the other hybrids' 5 to 16% too wide. Oxides' gaps may be further off.", "relaxation_energies": "Missed. 20 were too large by 0.17 eV on average (53% of the measured mean), as an offset and not a factor, and the other hybrids' were larger still. In GaN about 0.07 eV of that comes from how the measured ones are defined. Changes within a host were good to 28%, and those over 0.1 eV had the right sign in 96% of pairs. Ten phonon energies were 37% too low, largely as they leave out the ions beyond the cell.", "light": "Missed. All 16 energies were too low, by 0.45 eV on average (17%; DD-r²SCAN's missed by 12% and HISS's by 11%) and by up to 1.3 in ZnO, though changes over 0.2 eV within a host all had the right sign. Ten widths in GaN were within 11% on average, but their order was unreliable.", "cross_sections": "Missed badly. 30 of 44 got a value. The 16 that release under three times their relaxation energy were off by a median factor of 10, and by up to 10⁵. The other 14 were off by a median factor of about 6,000, and by up to 10¹⁰ or more, nearly all too low, as were all 7 at attractive centres.", "barriers": "Missed. The cross-sections' own had a value for only 11, which missed by 0.02 eV on average, or as much as their size. Of the 16 classical barriers on the curves, 8 were under 0.1 eV, and the rest were 0.12 to 2.3 eV. So a high barrier or a small cross-section here doesn't show that the real capture is slow."}, "known_error": "A random sample, of 69 levels of 25 defects, was repeated in HSE06 in a cell about twice as large, at one k-point. In gaps over 2 eV the levels moved by 0.3% of the gap on average, the relaxation energies by 1.5% of their mean and the barriers by 5% of theirs. In narrower gaps those were 1.3%, 7% and 27%, the last mostly in a few cases. Cross-sections typically moved under twofold, but at worst by over 10⁵ (in Ge). By the later, fuller set of those repeats, about one in nine distances between the minima, and one in seven Huang–Rhys factors, moved by 10% or more. Searching 26 crossings in all coordinates changed their barriers by about 20% of their mean, and lowered 5 by over 0.1 eV. In a small cell, VASP's HSE06 repeated 172 sums of the two relaxation energies to 0.3% of their mean in the wider gaps, and to 0.5% in the narrower. In one more it ended in another electronic state, and was 55% higher. A barrier that rests on an extended curve is rough. Searching 61 defects again, with three times the random moves, found a lower state at 7 of their 183 stable charges (4%).", "definitions": "Q is the mass-weighted distance along the straight line from the higher charge's minimum (x = 0) to the lower's (x = 1). A charge's relaxation energy is its energy at the other's structure above its own minimum. Its phonon energy is from the cell's curvature along Q about that minimum, and its Huang–Rhys factor counts the phonons in its relaxation. A barrier on the curves is the least classical energy at which the two states meet, with the carrier at its band's edge. Tunnelling or a crossing off the line can make a real activation energy far lower, and a repulsive centre's field adds to it. Marcus's is (released − λ)²/4λ, for the mean relaxation energy λ, where the two are within twofold. A capture is inverted if it releases more than the final charge's relaxation energy. Light's energies are vertical ones, between the level and that band's edge. They're given where they lie in the gap and both charges keep the carrier on the defect, and don't show that it glows. A width is at half height, for a Gaussian. It takes one vibration along the line for all those in the cell, and so is narrower than they would give wherever soft and stiff ones both take part. A cross-section is for direct capture by many phonons alone, into one final structure, and is the coefficient over √(3kT/m), with the density-of-states mass. It leaves out capture through excited or hydrogen-like states, other vibrations, Auger capture and light, so a real one can be far larger. The carrier is taken to be in its band, though many oxides trap holes by themselves. A host's atom between the sites, with an empty site beside it, has sometimes just swung aside by about 1 Å, with its bonds whole. A small v is a vacancy.", "band_gap_eV": {"HSE06": 3.14, "DD-r²SCAN": 3.5, "HISS": 3.68, "r²SCAN": 2.61}, "level_above_valence_band_eV": {"HSE06": 2.38, "DD-r²SCAN": 2.48, "HISS": 2.73, "r²SCAN": 1.94}, "distance_between_the_minima_u½Å": {"HSE06": 1.61, "DD-r²SCAN": 1.61, "HISS": 1.72, "r²SCAN": 1.53}, "longest_move_of_an_atom_Å": {"HSE06": 0.17, "DD-r²SCAN": 0.18, "HISS": 0.19, "r²SCAN": 0.16}, "part_of_each_relaxation_energy_from_ions_beyond_the_cell_eV": 0.09, "states": [{"charge": 0, "net_spin_μB": 0, "structure_in_HSE06": "A 4-fold site of C is empty. A 4-fold site of C is empty. The two empty sites are 3.08 Å apart. Of the host's other atoms, these have drawn together: Si–Si from 3.08 to 2.33 Å, Si–Si from 3.08 to 2.44 Å and Si–Si from 3.08 to 2.44 Å.", "relaxation_energy_eV": {"HSE06": 0.48, "DD-r²SCAN": 0.49, "HISS": 0.55, "r²SCAN": 0.43}, "phonon_energy_meV": {"HSE06": 36, "DD-r²SCAN": 36, "HISS": 37, "r²SCAN": 36}, "Huang_Rhys_factor": {"HSE06": 12.0, "DD-r²SCAN": 12.0, "HISS": 13.0, "r²SCAN": 10.0}}, {"charge": -1, "net_spin_μB": 1, "structure_in_HSE06": "A 4-fold site of C is empty. A 4-fold site of C is empty. The two empty sites are 3.08 Å apart. Of the host's other atoms, these have drawn together: Si–Si from 3.08 to 2.34 Å, Si–Si from 3.08 to 2.44 Å and Si–Si from 3.08 to 2.45 Å.", "relaxation_energy_eV": {"HSE06": 0.42, "DD-r²SCAN": 0.44, "HISS": 0.49, "r²SCAN": 0.39}, "phonon_energy_meV": {"HSE06": 35, "DD-r²SCAN": 36, "HISS": 36, "r²SCAN": 35}, "Huang_Rhys_factor": {"HSE06": 10.0, "DD-r²SCAN": 11.0, "HISS": 12.0, "r²SCAN": 9.5}}], "electron_capture": {"reaction": "v_C–v_C(0) + e⁻ → v_C–v_C(-1)", "centre": "neutral", "energy_released_eV": {"HSE06": 0.76, "DD-r²SCAN": 1.03, "HISS": 0.95, "r²SCAN": 0.67}, "barrier_rests_on_an_extended_curve_in": "HSE06, DD-r²SCAN, HISS and r²SCAN", "barrier_on_the_curves_eV": {"HSE06": 0.09, "r²SCAN": 0.06}, "Marcus's_barrier_eV": {"HSE06": 0.05, "DD-r²SCAN": 0.17, "HISS": 0.09, "r²SCAN": 0.04}, "emitted_light_eV": {"HSE06": 0.34, "DD-r²SCAN": 0.58, "HISS": 0.46, "r²SCAN": 0.28}, "its_width_at_0_K_eV": {"DD-r²SCAN": 0.34, "HISS": 0.35}, "absorbed_light_that_frees_the_carrier_eV": {"HSE06": 1.24, "DD-r²SCAN": 1.52, "HISS": 1.5, "r²SCAN": 1.1}, "direct_multiphonon_cross_section_at_300_K_cm²": {"HSE06": 7.7e-16, "DD-r²SCAN": 5.7e-17, "HISS": 3.2e-16, "r²SCAN": 1.2e-15}, "its_range_among_the_hybrids_in_decades": 1.1, "in_HSE06": {"coupling_eV_per_u½Å": 0.028, "coupling_taken_at": "v_C–v_C(-1)", "Sommerfeld_factor_at_300_K": 1.0, "coefficient_at_300_K_cm³_per_s": 1.5e-08, "cross_section_cm²": {"150 K": 8e-16, "450 K": 8.5e-16}, "its_activation_energy_near_300_K_eV": 0.0}}, "hole_capture": {"reaction": "v_C–v_C(-1) + h⁺ → v_C–v_C(0)", "centre": "attractive", "energy_released_eV": {"HSE06": 2.38, "DD-r²SCAN": 2.48, "HISS": 2.73, "r²SCAN": 1.94}, "barrier_rests_on_an_extended_curve_in": "HSE06, DD-r²SCAN and HISS", "barrier_on_the_curves_eV": {"HSE06": "over 2.5", "DD-r²SCAN": "over 2.5", "HISS": "over 2.5", "r²SCAN": "not found, as too few points count"}, "Marcus's_barrier_eV": {"HSE06": 2.07, "DD-r²SCAN": 2.16, "HISS": 2.35, "r²SCAN": 1.42}, "emitted_light_eV": {"HSE06": 1.9, "DD-r²SCAN": 1.99, "HISS": 2.18, "r²SCAN": 1.51}, "its_width_at_0_K_eV": {"HSE06": 0.37, "DD-r²SCAN": 0.37, "HISS": 0.39, "r²SCAN": 0.35}, "absorbed_light_that_frees_the_carrier_eV": {"HSE06": 2.8, "DD-r²SCAN": 2.92, "HISS": 3.22, "r²SCAN": 2.33}, "doubts_on_the_cross_section": "In HSE06 the capture releases over three times its relaxation energy, where one vibration gives far too little, and other routes usually take over. An attractive centre often captures much faster through its hydrogen-like states.", "direct_multiphonon_cross_section_at_300_K_cm²": {"HSE06": "under 1e-24", "DD-r²SCAN": "under 1e-24", "HISS": "under 1e-24"}, "in_HSE06": {"coupling_eV_per_u½Å": 0.016, "coupling_taken_at": "v_C–v_C(0)", "Sommerfeld_factor_at_300_K": 13.0}}, "agreement_between_methods": {"the_level_lies": {"in the gap's upper half": "HSE06, DD-r²SCAN, HISS and r²SCAN"}, "the_lower_barrier_on_the_curves_is": {"the electron's": "HSE06, DD-r²SCAN and HISS"}, "the_electron's_capture_is": {"inverted": "HSE06, DD-r²SCAN, HISS and r²SCAN"}, "the_hole's_capture_is": {"inverted": "HSE06, DD-r²SCAN, HISS and r²SCAN"}, "range_of_λ_among_the_hybrids_as_percent_of_its_mean": 15}, "atoms_in_HSE06": {"orbital_that_takes_the_carrier": "By Löwdin's projections at x = 0.5 and one k-point, which can make like atoms differ, it has 35% on Si4 (mostly p), 10% on Si7 (mostly p) and 7% on Si5 (mostly p), and 6% on the half of the atoms that is furthest from the defect.", "bonds_and_near_distances_that_change_most_Å_from_0_to_-1": ["Si5–Si7 3.155 → 2.825", "Si7–Si1 3.414 → 3.272", "Si5–Si1 3.408 → 3.271", "Si5–C3 1.878 → 1.947", "C2–Si7 1.864 → 1.932", "C6–Si7 1.852 → 1.888", "Si9–C4 1.901 → 1.867", "C1–Si8 1.929 → 1.896", "Si5–C5 1.856 → 1.888"], "shortest_distances_between_a_vacancy's_neighbours_Å": ["Si–Si 2.33 → 2.34 (3.08 in the perfect crystal)", "Si–Si 2.44 → 2.44 (3.08 in the perfect crystal)", "Si–Si 2.44 → 2.45 (3.08 in the perfect crystal)", "Si–Si 3.16 → 2.82 (3.08 in the perfect crystal)", "Si–Si 3.10 → 3.06 (3.08 in the perfect crystal)", "Si–Si 3.12 → 3.12 (3.08 in the perfect crystal)"], "columns": "atom | place at x = 0, in Å from the defect's middle | move to x = 1, in Å | moments at x = 0 and 1, in μB", "nearest_atoms": ["Si1 | 0.78 -0.63 0.42 | -0.03 0.02 -0.01 | 0.00 0.02", "Si2 | 1.43 1.70 0.74 | 0.00 0.02 -0.02 | 0.00 0.02", "Si3 | 1.43 -0.12 -1.87 | 0.01 0.02 -0.01 | 0.00 0.02", "Si4 | -3.12 -0.86 0.61 | -0.01 -0.02 0.04 | 0.00 0.31", "Si5 | -1.58 1.82 0.63 | 0.04 -0.10 -0.13 | 0.00 0.08", "Si6 | 3.07 -0.99 0.71 | -0.02 0.01 -0.01 | 0.00 0.00", "Si7 | -1.57 0.02 -1.96 | 0.06 0.10 0.14 | 0.00 0.10", "C1 | -3.05 -2.62 -0.02 | -0.03 -0.03 0.02 | 0.00 0.03", "C2 | -1.54 -1.77 -2.49 | 0.01 0.05 0.05 | 0.00 0.00", "C3 | -1.54 1.78 2.50 | 0.01 -0.03 -0.06 | 0.00 0.00", "C4 | -0.04 0.89 -2.53 | 0.04 0.03 -0.04 | 0.00 0.04", "C5 | -3.10 2.66 -0.01 | 0.01 -0.02 -0.01 | 0.00 0.00", "C6 | -3.11 0.89 -2.51 | 0.01 0.00 0.01 | 0.00 0.01", "Si8 | -4.62 -3.54 0.63 | -0.01 -0.01 0.01 | 0.00 0.02", "Si9 | -0.01 0.90 -4.43 | 0.01 0.01 -0.01 | 0.00 0.01"]}, "curves_in_HSE06": {"columns": "x | Q in u½Å | the cell's energy in eV above its own minimum, of v_C–v_C(0) | of v_C–v_C(-1). Brackets mark a point that the curve leaves out, as one charge's electrons are changing their state there or before it, and a dash one that wasn't obtained.", "points": ["-2.49 | -4.00 | 2.603 | –", "-1.84 | -2.96 | 1.405 | –", "-1.22 | -1.96 | 0.606 | –", "-0.60 | -0.96 | 0.144 | (0.660)", "0.00 | 0.00 | 0.000 | 0.335", "0.25 | 0.40 | 0.025 | 0.194", "0.50 | 0.80 | 0.098 | 0.089", "0.75 | 1.21 | 0.218 | 0.023", "1.00 | 1.61 | 0.387 | 0.000", "1.62 | 2.61 | 1.015 | 0.160", "2.18 | 3.52 | (1.821) | 0.638", "2.69 | 4.33 | (2.784) | 1.451", "3.16 | 5.09 | – | 2.669"]}, "host_crystal": {"primitive_cell_Å": ["3.0779 0.0000 0.0000", "-1.5390 2.6655 0.0000", "0.0000 0.0000 10.0772"], "supercell_matrix": [[0, 4, 0], [2, -1, -1], [-5, -2, 0]], "nearest_image_Å": 12.3, "means_over_directions_in_r²SCAN": {"optical_permittivity": 6.64, "static_permittivity": 10.0, "mean_longitudinal_optical_phonon_meV": 121}, "masses_of_one_band_and_valley_in_HSE06": {"electron": {"density_of_states": 0.35, "harmonic_mean": 0.34}, "hole": {"density_of_states": 1.6, "harmonic_mean": 0.68}}}, "run_times": ["HSE06 relaxation and search for lower electronic states in our DFT code, 3 runs (158 atoms): 22 to 24 s each on one H200.", "HSE06 in our DFT code: both charges' relaxations, the points of both curves, and the searches for lower electronic states (158 atoms): 143 s on one H200.", "HSE06 relaxation of the perfect supercell, and band edges in the primitive cell, in our DFT code (160 atoms): 12 s on one H200.", "HSE06 electron–phonon couplings with the band edges in our DFT code (158 atoms): 89 s on one H200.", "DD-r²SCAN in our DFT code: both charges' relaxations, the points of both curves, and the searches for lower electronic states (158 atoms): 189 s on one H200.", "DD-r²SCAN relaxation of the perfect supercell, and band edges in the primitive cell, in our DFT code (160 atoms): 15 s on one H100.", "HISS in our DFT code: both charges' relaxations, the points of both curves, and the searches for lower electronic states (158 atoms): 225 s on one H200.", "HISS relaxation of the perfect supercell, and band edges in the primitive cell, in our DFT code (160 atoms): 33 s on one H200.", "r²SCAN in our DFT code: both charges' relaxations, the points of both curves, and the searches for lower electronic states (158 atoms): 522 s on 32 vCPUs (AMD EPYC).", "r²SCAN relaxation of the perfect supercell, and band edges in the primitive cell, in our DFT code (160 atoms): 17 s on 32 vCPUs (AMD EPYC)."]}